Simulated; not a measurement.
{"formula": "Co4Ni8Rh", "space_group": "C2/m", "property": "orbital make-up of the electronic states", "method": {"name": "r²SCAN, with Löwdin's projections of the states", "program": "our DFT code", "known_error": "In our tests on 61 crystals, our DFT code and VASP agreed within 0.05 eV on a centre and 1 point on a share nine times in ten, but another choice of orbitals often changes a share by 10 to 60% of itself, and typically moves a centre by 0.1 eV, or by 0.3 for an early metal's d and 0.7 for a metal's p."}, "notes": ["Our DFT code projects the states on free atoms' orbitals, made orthogonal by Löwdin's method, and our own script averages over energy, so counts and shares are approximate.", "A shell's centre is the mean energy of the middle 80% of its filled states, over all its element's atoms, and its marks are the means around their 10% and 90% points. Its count includes its share of the bonds, so a formally empty shell has one too.", "Energies are from the Fermi level, and states are counted down to −12 eV. A shell may have gaps between its marks, so its centre is a mean and needn't be a level. Weight in a distant band can pull a mark far out, and the centre too.", "Densities of states are of both spins, and are converged to about 5%, except beside narrow peaks and in dips. Those at the Fermi level are averaged over about 0.1 eV, so beside a steep edge they take in its tail.", "The rest of the states lies in shells that aren't named, such as most elements' outer s, or in no orbital, as between the atoms. Most metals' empty p shells aren't projected on, so their neighbours' counts and shares take in part of that weight.", "The remaining notes are on the crystal's structure and ground state.", "r²SCAN puts the magnetic metals Cr, Fe and Co too low in energy beside many of their compounds, so one that has been made can seem unstable, most of all where that element is among its competing phases.", "r²SCAN can give a metal moments that are too large, or that the real one lacks, and can choose the wrong order."], "caution": "The crystal's structure or ground state is in some doubt; see the notes after the results.", "values": {"filled_shells": {"Co 3d": {"electrons_per_atom": 7.7, "centre_eV": -2.94, "lower_mark_eV": -5.0, "upper_mark_eV": -0.8}, "Ni 3d": {"electrons_per_atom": 8.8, "centre_eV": -2.38, "lower_mark_eV": -4.4, "upper_mark_eV": -0.9}, "Rh 4d": {"electrons_per_atom": 8.4, "centre_eV": -3.4, "lower_mark_eV": -5.5, "upper_mark_eV": -0.9}}, "states_at_the_fermi_level_per_eV_per_atom": 0.86, "mean_states_per_eV_per_atom_in_ranges_from_the_fermi_level": {"−1.5 to 0 eV": 1.48, "−0.3 to 0 eV": 0.95, "0 to 0.3 eV": 0.94, "0 to 1.5 eV": 0.89}, "shares_at_the_fermi_level_percent": {"Ni 3d": 53, "Co 3d": 31, "Rh 4d": 6, "the rest": 10}, "states_at_the_fermi_level_per_eV_per_atom_of_its_element": {"Co 3d": 0.87, "Ni 3d": 0.74, "Rh 4d": 0.64}}, "structure": {"cell": {"a": 7.916, "b": 3.471, "c": 10.355, "beta": 94.21}, "sites": [["Co", "4i", 0.1565, 0, 0.5368], ["Co", "4i", 0.3845, 0, 0.8399], ["Ni", "4i", 0.0806, 0, 0.7649], ["Ni", "4i", 0.2294, 0, 0.3115], ["Ni", "4i", 0.3047, 0, 0.0817], ["Ni", "4i", 0.4624, 0, 0.6139], ["Rh", "2a", 0, 0, 0]], "relaxed_in": "r²SCAN", "starting_structure": "a calculated one from the Alexandria database"}, "ground_state": {"method": "r²SCAN", "program": "our DFT code", "energy_above_hull_meV_per_atom": 24, "magnetic_order": "ferromagnetic"}, "notes_on_the_results": {"notes": ["Within 1.5 eV of the Fermi level the density of states, per eV and atom and averaged over about 0.1 eV, is highest (2.56) at −1.35 eV. Within 1.5 eV of the Fermi level it is lowest (0.31) at the upper end of that range.", "The remaining notes are on the crystal's structure and ground state.", "The ground state leaves out spin–orbit coupling, which is strong on Rh, and can change or remove the moments, and with them the order and any gap."]}, "run_times": {"this_property": ["Our DFT code, r²SCAN single point with density of states (13 atoms, 484 k-points, 3,087-point k-mesh for the density of states, spin-polarised): 3.0 min on 16 vCPUs (AMD EPYC)."]}}